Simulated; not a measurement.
{"formula": "Zr2NbSe4", "space_group": "C2/m", "property": "magnetic ground state among collinear orders", "method": {"name": "r²SCAN", "program": "dft", "known_error": "On metals with no moment on V to Ni or in an f shell in our tests, it told rightly whether a magnet has a net moment or is an antiferromagnet in 4 of 7, gave moments to 7 of 18 that have no magnetic order, and made weak magnets' moments several times too large. Its competing phases and elements may have used any of our builds. Put on one zero, their energies agreed within 0.13 meV per atom in nine of ten, but about one magnetic run in fifty ended in another state."}, "notes": ["The moments are spins alone, and a site's is that within a sphere whose radius is about 0.4 of its atom's shortest bond.", "r²SCAN can give a metal moments that are too large, or that the real one lacks, and can choose the wrong order."], "caution": "Some of these results are doubtful; see the notes after them.", "values": {"magnetic_order": "antiferromagnetic", "kind_of_order_is_decided_in_this_method": true, "net_moment_μB_per_formula_unit": 0.0, "site_moments_μB": {"Zr": [0.05, -0.05], "Nb": [1.18, -1.18]}, "list_of_orders": [{"order": "spins opposed in all of the Nb–Nb pairs at 3.68 Å, half at 6.62 Å, none at 7.36 Å and half at 7.41 Å", "energy_meV_per_magnetic_atom": -64}, {"order": "the ground state's order (spins opposed in all of the Nb–Nb pairs at 3.68 Å, all at 6.62 Å, none at 7.36 Å and half at 7.41 Å)", "energy_meV_per_magnetic_atom": -62}, {"order": "spins opposed in all of the Nb–Nb pairs at 3.68 Å, none at 6.62 Å, none at 7.36 Å and half at 7.41 Å", "energy_meV_per_magnetic_atom": -61}, {"order": "spins opposed in half of the Nb–Nb pairs at 3.68 Å, none at 6.62 Å, all at 7.36 Å and 1/4 at 7.41 Å", "energy_meV_per_magnetic_atom": -13.2}, {"order": "parallel spins", "energy_meV_per_magnetic_atom": 0}]}, "structure": {"cell": {"a": 14.474, "b": 3.652, "c": 6.624, "beta": 116.9}, "sites": [["Zr", "4i", 0.2531, 0, 0.2778], ["Nb", "2a", 0, 0, 0], ["Se", "4i", 0.1143, 0, 0.4446], ["Se", "4i", 0.3729, 0, 0.0432]], "relaxed_in": "r²SCAN", "starting_structure": "a calculated one from the Alexandria database"}, "ground_state": {"method": "r²SCAN", "program": "dft", "energy_above_hull_meV_per_atom": 79}, "notes_on_the_results": {"notes": ["By their coarse meshes of k-points, the list's energies can be several meV off.", "Spins are opposed in all of the Nb–Nb pairs at 3.65 Å. The spins form alternating (1 1 −1) layers, 3.2 Å apart.", "This is the lowest state found from nine collinear starts. The list's distances and energies, per Nb, are from rougher runs with fewer k-points, on the structure relaxed from parallel spins. With the two compared states relaxed and with the full k-points, this state lies 66 meV per Nb below parallel spins. The order that is lowest in the list ends 1.4 meV per Nb above this one. The list leaves out further states, from −6.9 up."]}}